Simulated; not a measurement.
{"formula": "Li2BaSrH6", "space_group": "Fm-3m", "property": "effective masses", "method": {"name": "r²SCAN without spin–orbit coupling or phonons, as the bare bands' conductivity masses, averaged over each edge's carriers at 300 K", "program": "The DFT code and BoltzTraP2 26.3.1", "known_error": "In our tests against HSE06 with spin–orbit coupling, r²SCAN's mean masses were 8% off for the electrons of 12 semiconductors and 13% off for the holes of nine, which were mostly too light."}, "notes": ["The distance to the next band is the least at one k-point, among the states within 0.1 eV of the edge.", "The remaining notes are on the crystal's structure and ground state.", "The gap in r²SCAN is typically 20 to 30% too narrow, by our tests."], "values": {"electron_mass_mₑ": 0.42, "electron_density_of_states_mass_mₑ": 0.87, "effective_density_of_conduction_states_at_300_K_per_cm3": 2e+19, "conduction_bottom_at": "X", "distance_to_the_next_conduction_band_eV": 0.58, "hole_mass_mₑ": 0.41, "hole_density_of_states_mass_mₑ": 0.86, "effective_density_of_valence_states_at_300_K_per_cm3": 2e+19, "valence_top_at": "X", "distance_to_the_next_valence_band_eV": 1.7}, "structure": {"cell": {"a": 7.808}, "sites": [["Li", "8c", 0.25, 0.25, 0.25], ["Ba", "4a", 0, 0, 0], ["Sr", "4b", 0.5, 0.5, 0.5], ["H", "24d", 0, 0.25, 0.25]], "relaxed_in": "r²SCAN", "starting_structure": "a calculated one, made by putting other elements into a structure from the Materials Project or the Crystallography Open Database and relaxing it with the learned potential PET-OMat"}, "ground_state": {"method": "r²SCAN", "program": "dft", "energy_above_hull_meV_per_atom": 8, "magnetic_order": "none"}, "run_times": {"this_property": ["r²SCAN single point with band energies, 4 runs (10 atoms, 4×4×4 k-mesh): from 6 s (bands at 22 k-points) to 21 s (bands at 59 k-points) on 4 vCPUs (Intel Xeon), summing to 40 s.", "r²SCAN single point with band energies, 2 runs (10 atoms, 4×4×4 k-mesh, bands at 320 k-points): 6 s each on 16 vCPUs (Intel Xeon).", "BoltzTraP2, band interpolation and Boltzmann transport (10 atoms, 2 bands, 168 irreducible k-points): 8 s on 4 vCPUs (AMD EPYC).", "Together these used 6.4 vCPU-minutes."]}}